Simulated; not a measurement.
{"formula": "MoAl5", "space_group": "P321", "property": "optical response and colour of a metal", "method": {"name": "r²SCAN", "program": "dft", "known_error": "In our tests on 21 metals, its reflectance near 633 nm missed the measured one by 4 percentage points in the median, but by 19 to 28 in copper, TiN and AuAl₂, and in an earlier test by 38 in VN."}, "notes": ["The spectrum is that of independent particles, without local fields or spin–orbit coupling. The free electrons' damping isn't calculated, but taken as 0.1 eV. The transitions between bands are smeared by 0.1 eV, and their lifetimes, which would smooth peaks and dips, are left out.", "A reflectance is a flat surface's at normal incidence, and the colour is that of its mirror reflection in daylight. They and ε are means over polarisations. The film is free-standing and has that mean ε, and the sunlight is AM1.5G. The sphere is far smaller than the wavelength, and a value for a range is a mean over photon energy.", "The lowest plasmon is taken as the first energy at which ε₁ rises through zero with an ε₂ under 2, or under 5 if that zero is sharp. The strongest peak of energy loss can lie far higher. Over 8 eV ε₁ often grazes zero, so the plasmon can be many eV wide, and another zero could have counted. Its energy hasn't been tested against measurement."], "values": {"unscreened_plasma_energy_of_free_electrons_eV": 3.08, "least_unscreened_plasma_energy_over_polarisations_eV": 2.42, "polarisation_of_plasmon_and_onset": "across c", "lowest_plasmon_eV": 18.11, "interband_onset_eV": null, "reflectance_percent": {"450 nm": 54, "550 nm": 54, "633 nm": 55, "650 nm": 55}, "permittivity_at_633_nm": {"ε1": 13, "ε2": 28}, "interband_ε2": {"0.5 eV": 26, "0.75 eV": 16, "1 eV": 19, "1.25 eV": 26, "1.5 eV": 33, "2 eV": 28, "3 eV": 26, "5 eV": 14}, "colour_CIELAB": {"L*": 79, "a*": 0, "b*": 1, "C*": 1}, "sunlight_absorbed_by_an_opaque_piece_percent": 45, "daylight_through_a_10_nm_film_percent": 15, "width_of_hyperbolic_range_eV": 0.0, "absorption_of_a_small_sphere_in_water_um2_per_um3": {"400 to 700 nm": 7.6, "700 to 1350 nm": 2.7}, "mean_interband_ε2_from_800_to_2500_nm": 23}, "structure": {"cell": {"a": 4.89, "c": 43.873}, "sites": [["Mo", "2c", 0, 0, 0.1497], ["Mo", "2c", 0, 0, 0.351], ["Mo", "2d", "1/3", "2/3", 0.0496], ["Mo", "2d", "1/3", "2/3", 0.2508], ["Mo", "2d", "1/3", "2/3", 0.5496], ["Al", "2c", 0, 0, 0.0487], ["Al", "2c", 0, 0, 0.2502], ["Al", "2c", 0, 0, 0.4515], ["Al", "2d", "1/3", "2/3", 0.1502], ["Al", "2d", "1/3", "2/3", 0.3516], ["Al", "2d", "1/3", "2/3", 0.4487], ["Al", "2d", "1/3", "2/3", 0.6511], ["Al", "2d", "1/3", "2/3", 0.7498], ["Al", "2d", "1/3", "2/3", 0.8499], ["Al", "2d", "1/3", "2/3", 0.9486], ["Al", "3e", 0.6587, 0, 0], ["Al", "3f", 0.3421, 0, 0.5], ["Al", "6g", -0.0069, 0.3252, 0.6996], ["Al", "6g", -0.0076, 0.3264, 0.9001], ["Al", "6g", 0.0056, 0.6721, 0.2002], ["Al", "6g", -0.0092, 0.6661, 0.4004]], "relaxed_in": "r²SCAN", "starting_structure": "a measured one from the Crystallography Open Database"}, "ground_state": {"method": "r²SCAN", "program": "dft", "energy_above_hull_meV_per_atom": 0, "magnetic_order": "none"}, "notes_on_the_results": {"notes": ["The free electrons' plasma energy is 3.08 eV (3.4 across c and 2.4 along c). The plasmon is given for light polarised across c, where the crystal conducts best. That polarisation's ε₁ first rises through zero at 0.63 eV, but with an ε₂ of 19 that is too damped to count as a plasmon. The lowest zero that is sharp, or has little loss, is the plasmon at 18.11 eV.", "Up to 8 eV, the mean ε₂ of the transitions between bands has local peaks of 33 at 1.5 eV and 33 at 3.8 eV. For light polarised across c, the ε₂ of the transitions between bands is already over 1 at 0.3 eV, the lowest energy that is looked at, so no onset is given. A clear window, in which it stays under 1 just above the plasmon, is looked for only where the plasmon lies under 5 eV.", "At 633 nm, depending on the polarisation, it reflects 52% across c and 59% along c, a contrast of 7 points.", "The absorption of a small sphere of it in water has no strong, clear peak between 0.5 and 5 eV, but rises to 25 μm² per μm³ by 5 eV. The sphere's plasmon needs ε₁ near −3.5 and a small ε₂.", "From 3.40 eV to 3.78 eV, ε₁ is negative for one polarisation and positive for another, and that is the widest of several such stretches. But to count as hyperbolic it has to be larger in size than ε₂ in both, and no such range is 0.05 eV wide. Within that stretch it comes nearest at 3.70 eV, where ε is 3.5 + 35i across c and −2.5 + 26i along c."]}, "run_times": {"this_property": ["r²SCAN single point with independent-particle optics (60 atoms, 81 k-points, 323 empty bands): 3.2 h on 16 vCPUs (AMD EPYC)."]}}